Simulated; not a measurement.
{"material": "amorphous Ba₀.₉Ta₀.₁O₁.₁₅ on monolayer MoTe₂", "family": "amorphous insulators on monolayer channels", "design": {"channel": "MoTe2", "host": "Ba", "guest": "Ta", "share": 0.1, "nitrogen": 0}, "what": "one periodic stack of amorphous Ba₀.₉Ta₀.₁O₁.₁₅ and monolayer MoTe₂, with two interfaces", "formula": "Ba51Mo12Ta6H8O70Te24", "method": "A stack is periodic, with one perfect trigonal prismatic sheet of 12 formula units between the two faces of a film of the insulator. The film was melted and quenched alone by the learned potential PET-MAD, with every mass set to 25 u, and four hydrogens on each face, which extra anions balance (two H₂O in an oxide). Restraints kept it within 21 Å, the anions apart, and each hydrogen on an anion near its face. That potential, with D3's dispersion, laid the sheet on the film and set the stack's height. Then r²SCAN+rVV10 relaxed its atoms for up to about eight steps at Γ, and r²SCAN at one other k-point lined up the sheet and the film's middle by the potentials at their atoms. The insulator's edges are medians over 6 cells of the glass alone, which PET-MAD quenched and r²SCAN relaxed. They are from PBE0 with 1/ε∞ of exact exchange, in one snapshot of PET-MAD's zero-point and 300 K vibrations. The sheet is cut from the 2H crystal, as r²SCAN+rVV10 relaxes that. Its edges are the free sheet's in HSE06, each moved as spin–orbit coupling moves r²SCAN's. The code is our DFT code, but for the crystal, the spin–orbit shifts and the glass's ε∞, which are VASP's.", "check_against_measurements": {"summary": "This method failed its check, against 20 barriers for holes by photoemission on MoS₂ and WS₂ of one or more layers. A change of insulator was 1.31 eV off (root mean square), where 0.5 was allowed and predicting no change gives 1.28. The values were 1.0 eV off, and the worst, one each of TiO₂ and ZnO, 2.5 eV. Three changes of channel on silica were 0.95 eV off, against 0.57. Six conduction edges by internal photoemission were from 0.4 eV too low to 1.4 eV too high. These figures are from before hydrogen was tethered to the anions in the melt. The channel's gap, which the barrier for electrons subtracts, is unchecked, as are the density, the permittivity and the bonds.", "properties": {}}, "caveats": ["The barriers rest on the dipoles of the film's faces, which the potential and the assumed amount of hydrogen set, and the standard errors leave that out. The potential feels no long-range field, and nothing keeps a film unpolarised. So a stack's barriers are for the film's middle, between faces whose own can differ by 2 eV. An insulator that is grown on a sheet may meet it quite differently, and its screening of the sheet's gap isn't included.", "A stack has a gap if r²SCAN gives it over 0.3 eV at its one k-point. The others are averaged in, and the mean is unsound if they are the majority.", "By our own rule, a cell is partly crystallised if its cations' strongest Bragg peak is over half a perfect crystal's. Glassy ones have 0.15 to 0.4 of it, and some lie between.", "The hybrid's gaps of these glasses can miss those of real films by about 2 eV either way. Silica's is 9.9 eV against a measured 8.9 (Afanas'ev and Stesmans, 2000).", "The quick quench leaves defects in some films, such as molecules of water, or silicon with under four anions."], "this_stack": {"electron_barrier_ev": null, "hole_barrier_ev": null, "r2scan_gap_at_one_k_point_ev": 0.075}, "mean_of_all_stacks": {"electron_barrier_ev": null, "hole_barrier_ev": null, "percent_with_a_gap": 18.75}, "partly_crystallised": false, "strongest_bragg_peak_of_the_cations": 0.352, "closest_pair_across_without_hydrogen": {"atoms": "Te–O", "angstrom": 3.25}, "hydrogens_on_no_anion": 0, "oxygens_with_two_or_more_hydrogens": 0, "quench_ps": 15.0, "structure_from_learned_potential": {"lattice_angstrom": [[12.271, 0.0, 0.0], [-6.135, 10.627, 0.0], [0.0, 0.0, 29.056]], "sites_fractional": [["Mo", 0.16, 0.6339, 0.0647], ["Te", 0.8263, 0.3018, 0.0042], ["Te", 0.8279, 0.302, 0.1274], ["Mo", 0.3297, 0.9673, 0.066], ["Te", 0.9936, 0.6349, 0.0026], ["Te", 0.9947, 0.6355, 0.1264], ["Mo", 0.1666, 0.1369, 0.0651], ["Te", 0.8275, 0.801, 0.003], ["Te", 0.8268, 0.8008, 0.127], ["Mo", 0.3257, 0.465, 0.0645], ["Te", 0.9949, 0.1351, 0.005], ["Te", 0.9937, 0.1321, 0.1238], ["Mo", 0.4943, 0.802, 0.0647], ["Te", 0.1607, 0.468, 0.0026], ["Te", 0.1615, 0.4685, 0.1268], ["Mo", 0.4921, 0.3012, 0.0655], ["Te", 0.1639, 0.9666, 0.0054], ["Te", 0.1621, 0.9685, 0.1272], ["Mo", 0.6627, 0.6351, 0.0647], ["Te", 0.3281, 0.3009, 0.0021], ["Te", 0.3276, 0.302, 0.1277], ["Mo", 0.8229, 0.9642, 0.0646], ["Te", 0.4937, 0.6335, 0.0033], ["Te", 0.4945, 0.6332, 0.125], ["Mo", 0.661, 0.134, 0.0657], ["Te", 0.3273, 0.8, 0.0035], ["Te", 0.3269, 0.799, 0.1271], ["Mo", 0.8282, 0.4691, 0.0653], ["Te", 0.4951, 0.1354, 0.0045], ["Te", 0.4944, 0.1349, 0.1275], ["Mo", 0.9932, 0.801, 0.0655], ["Te", 0.6602, 0.4671, 0.0035], ["Te", 0.6604, 0.4679, 0.1266], ["Mo", 0.995, 0.3048, 0.065], ["Te", 0.6596, 0.9679, 0.0024], ["Te", 0.6596, 0.9659, 0.1267], ["Ba", 0.0685, 0.9916, 0.338], ["O", 0.3092, 0.9193, 0.6502], ["Ba", 0.8058, 0.5381, 0.7218], ["Ba", 0.4835, 0.1592, 0.6121], ["Ba", 0.9208, 0.3872, 0.7885], ["O", 0.3655, 0.8014, 0.759], ["O", 0.7457, 0.4702, 0.8084], ["O", 0.1854, 0.4838, 0.2462], ["O", 0.5051, 0.1262, 0.4365], ["Ba", 0.3101, 0.8677, 0.5617], ["O", 0.7897, 0.5453, 0.2468], ["O", 0.0115, 0.5155, 0.7069], ["Ba", 0.068, 0.9864, 0.5854], ["O", 0.5444, 0.5332, 0.2769], ["O", 0.0961, 0.3026, 0.4162], ["Ba", 0.6435, 0.3313, 0.8778], ["O", 0.2874, 0.1206, 0.8979], ["O", 0.9748, 0.7462, 0.7504], ["Ba", 0.8075, 0.3141, 0.5785], ["Ba", 0.5416, 0.5776, 0.3702], ["O", 0.0512, 0.8344, 0.2675], ["Ba", 0.6234, 0.3649, 0.4489], ["O", 0.1205, 0.9786, 0.8275], ["O", 0.422, 0.3413, 0.832], ["O", 0.3084, 0.0639, 0.5464], ["O", 0.8043, 0.1731, 0.516], ["Ba", 0.3645, 0.2738, 0.3029], ["O", 0.0493, 0.7314, 0.5581], ["O", 0.2365, 0.2121, 0.4621], ["Ba", 0.0788, 0.7183, 0.6532], ["Ba", 0.6457, 0.0671, 0.2464], ["Ba", 0.2415, 0.3993, 0.7922], ["Ba", 0.4033, 0.682, 0.6157], ["O", 0.1602, 0.558, 0.8084], ["O", 0.1014, 0.6312, 0.3257], ["Ba", 0.8226, 0.8211, 0.6936], ["Ta", 0.3098, 0.7111, 0.8139], ["O", 0.6412, 0.1354, 0.8813], ["O", 0.1166, 0.1976, 0.3024], ["O", 0.0648, 0.5799, 0.4399], ["O", 0.3215, 0.3869, 0.3711], ["O", 0.282, 0.4977, 0.691], ["Ba", 0.7271, 0.3614, 0.3125], ["Ta", 0.1078, 0.4523, 0.6794], ["O", 0.1425, 0.2038, 0.8488], ["Ba", 0.2435, 0.0025, 0.4557], ["O", 0.2318, 0.8001, 0.8385], ["Ba", 0.1466, 0.4087, 0.5592], ["O", 0.6678, 0.1067, 0.6282], ["O", 0.3151, 0.0565, 0.3455], ["Ba", 0.0384, 0.9919, 0.9011], ["O", 0.3895, 0.4985, 0.5781], ["Ba", 0.2791, 0.8449, 0.3013], ["O", 0.8259, 0.7315, 0.8801], ["Ta", 0.2721, 0.3619, 0.4332], ["O", 0.8734, 0.1801, 0.8085], ["Ba", 0.3026, 0.6964, 0.4208], ["Ta", 0.0387, 0.6455, 0.4979], ["O", 0.8009, 0.0269, 0.4187], ["Ba", 0.8337, 0.1508, 0.6952], ["O", 0.5307, 0.2192, 0.2544], ["O", 0.0376, 0.9465, 0.4208], ["Ba", 0.7198, 0.9531, 0.5822], ["Ba", 0.5868, 0.8752, 0.3477], ["O", 0.8944, 0.6465, 0.4767], ["Ba", 0.6113, 0.5779, 0.8231], ["O", 0.4675, 0.8663, 0.261], ["O", 0.5514, 0.7549, 0.4294], ["Ba", 0.863, 0.1831, 0.8932], ["Ba", 0.5034, 0.6349, 0.503], ["O", 0.409, 0.9177, 0.3815], ["Ba", 0.5141, 0.9817, 0.6959], ["O", 0.0081, 0.3246, 0.6367], ["Ba", 0.1667, 0.4581, 0.3341], ["Ta", 0.2814, 0.1675, 0.8356], ["Ba", 0.9812, 0.6846, 0.8346], ["O", 0.6086, 0.5626, 0.7368], ["O", 0.4348, 0.2767, 0.6677], ["O", 0.5048, 0.8325, 0.5413], ["O", 0.8018, 0.4135, 0.3967], ["O", 0.7918, 0.7274, 0.3533], ["O", 0.461, 0.4417, 0.4509], ["O", 0.8574, 0.8868, 0.5333], ["O", 0.6527, 0.1805, 0.7393], ["O", 0.7841, 0.9771, 0.288], ["O", 0.0607, 0.3189, 0.728], ["O", 0.5265, 0.2794, 0.3637], ["Ba", 0.6176, 0.9954, 0.4674], ["Ba", 0.0379, 0.2538, 0.2351], ["Ba", 0.9885, 0.1036, 0.4815], ["Ta", 0.4788, 0.1031, 0.372], ["Ba", 0.3923, 0.9868, 0.8903], ["Ba", 0.9842, 0.0626, 0.7841], ["Ba", 0.5618, 0.4987, 0.6371], ["O", 0.2739, 0.4892, 0.4725], ["O", 0.6162, 0.1135, 0.338], ["O", 0.8387, 0.652, 0.6433], ["Ba", 0.9487, 0.6428, 0.3816], ["O", 0.131, 0.1976, 0.5598], ["Ba", 0.6412, 0.0179, 0.8058], ["O", 0.8252, 0.9646, 0.8614], ["Ba", 0.9226, 0.3448, 0.4483], ["Ba", 0.5099, 0.281, 0.7519], ["O", 0.8976, 0.4231, 0.8812], ["Ba", 0.2048, 0.229, 0.6788], ["Ba", 0.5054, 0.6912, 0.7254], ["O", 0.417, 0.6319, 0.8097], ["O", 0.2071, 0.7846, 0.4846], ["O", 0.6212, 0.7462, 0.6384], ["Ba", 0.0162, 0.5511, 0.2478], ["Ba", 0.8069, 0.6596, 0.5604], ["O", 0.1656, 0.5775, 0.6293], ["Ba", 0.8883, 0.1511, 0.3451], ["O", 0.0003, 0.0242, 0.6683], ["O", 0.9885, 0.487, 0.5255], ["O", 0.6224, 0.3857, 0.5656], ["O", 0.3903, 0.0994, 0.8145], ["Ba", 0.8115, 0.8189, 0.4364], ["O", 0.8986, 0.3142, 0.2797], ["O", 0.3928, 0.6485, 0.3348], ["O", 0.2441, 0.1785, 0.7645], ["Ba", 0.4123, 0.6427, 0.2468], ["Ba", 0.2127, 0.926, 0.7593], ["O", 0.6948, 0.9252, 0.7328], ["O", 0.4366, 0.8039, 0.8674], ["Ba", 0.367, 0.2944, 0.5374], ["Ba", 0.7947, 0.7657, 0.2714], ["H", 0.5267, 0.2368, 0.2224], ["H", 0.6011, 0.5106, 0.2621], ["H", 0.0702, 0.8664, 0.2365], ["H", 0.748, 0.5044, 0.2186], ["H", 0.4851, 0.7629, 0.8716], ["H", 0.7964, 0.877, 0.8685], ["H", 0.9517, 0.4625, 0.9072], ["H", 0.8013, 0.7137, 0.9119]]}, "structure_after_r2scan": {"lattice_angstrom": [[12.271, 0.0, 0.0], [-6.135, 10.627, 0.0], [0.0, 0.0, 29.056]], "sites_fractional": [["Mo", 0.1656, 0.5968, 0.0661], ["Te", 0.8133, 0.2634, 0.0028], ["Te", 0.8177, 0.2652, 0.1315], ["Mo", 0.303, 0.9144, 0.0682], ["Te", 0.9829, 0.5971, 0.0098], ["Te", 0.9842, 0.5972, 0.1223], ["Mo", 0.1687, 0.0989, 0.0664], ["Te", 0.8175, 0.7643, 0.0026], ["Te", 0.8162, 0.7636, 0.1317], ["Mo", 0.2999, 0.413, 0.066], ["Te", 0.9829, 0.0976, 0.011], ["Te", 0.9833, 0.0966, 0.1218], ["Mo", 0.4831, 0.78, 0.0671], ["Te", 0.15, 0.4303, 0.001], ["Te", 0.151, 0.4311, 0.1307], ["Mo", 0.4812, 0.2794, 0.0669], ["Te", 0.1531, 0.9282, 0.004], ["Te", 0.1505, 0.9311, 0.1319], ["Mo", 0.666, 0.5976, 0.0668], ["Te", 0.3168, 0.2636, 0.0004], ["Te", 0.3159, 0.2646, 0.1318], ["Mo", 0.7986, 0.9134, 0.0667], ["Te", 0.4832, 0.5975, 0.01], ["Te", 0.4826, 0.5958, 0.1224], ["Mo", 0.6652, 0.0957, 0.0675], ["Te", 0.3176, 0.7644, 0.0023], ["Te", 0.3156, 0.7614, 0.1323], ["Mo", 0.801, 0.416, 0.0668], ["Te", 0.484, 0.0973, 0.0117], ["Te", 0.4839, 0.0981, 0.1242], ["Mo", 0.9831, 0.7785, 0.0674], ["Te", 0.6489, 0.4304, 0.0025], ["Te", 0.6491, 0.4306, 0.1312], ["Mo", 0.9834, 0.281, 0.0661], ["Te", 0.6489, 0.931, 0.0017], ["Te", 0.6495, 0.9287, 0.1322], ["Ba", 0.07, 0.0227, 0.3461], ["O", 0.3197, 0.9348, 0.6555], ["Ba", 0.8102, 0.5465, 0.7202], ["Ba", 0.48, 0.1628, 0.6144], ["Ba", 0.9169, 0.3839, 0.7844], ["O", 0.371, 0.8046, 0.7593], ["O", 0.7491, 0.4707, 0.8062], ["O", 0.179, 0.4837, 0.2408], ["O", 0.5036, 0.1415, 0.4354], ["Ba", 0.3046, 0.8708, 0.5638], ["O", 0.7934, 0.5667, 0.2457], ["O", 0.0192, 0.5289, 0.707], ["Ba", 0.0682, 0.0015, 0.5849], ["O", 0.5456, 0.5489, 0.2757], ["O", 0.0974, 0.3117, 0.4138], ["Ba", 0.6674, 0.3401, 0.8766], ["O", 0.2942, 0.1208, 0.8997], ["O", 0.9875, 0.7634, 0.7451], ["Ba", 0.8061, 0.3266, 0.5783], ["Ba", 0.5416, 0.5915, 0.3693], ["O", 0.0542, 0.8757, 0.2735], ["Ba", 0.6277, 0.3803, 0.4465], ["O", 0.127, 0.9766, 0.8278], ["O", 0.4242, 0.3453, 0.8352], ["O", 0.3034, 0.0695, 0.5493], ["O", 0.802, 0.1832, 0.5154], ["Ba", 0.3641, 0.2885, 0.3007], ["O", 0.0463, 0.7451, 0.5566], ["O", 0.2407, 0.2237, 0.4596], ["Ba", 0.0816, 0.732, 0.6546], ["Ba", 0.6378, 0.0821, 0.2457], ["Ba", 0.2319, 0.3972, 0.7962], ["Ba", 0.4091, 0.6926, 0.6157], ["O", 0.1585, 0.5659, 0.8096], ["O", 0.0976, 0.6386, 0.3218], ["Ba", 0.8256, 0.8286, 0.6917], ["Ta", 0.3141, 0.7146, 0.8141], ["O", 0.6627, 0.1424, 0.8825], ["O", 0.1093, 0.22, 0.3029], ["O", 0.0629, 0.594, 0.4385], ["O", 0.323, 0.3999, 0.3692], ["O", 0.2895, 0.5083, 0.6884], ["Ba", 0.7217, 0.376, 0.3115], ["Ta", 0.1155, 0.4669, 0.6783], ["O", 0.1449, 0.2005, 0.853], ["Ba", 0.2471, 0.0122, 0.4588], ["O", 0.2432, 0.8094, 0.8397], ["Ba", 0.1499, 0.4219, 0.5587], ["O", 0.6761, 0.1199, 0.6286], ["O", 0.311, 0.0732, 0.3454], ["Ba", 0.0458, 0.9857, 0.9005], ["O", 0.3941, 0.509, 0.5765], ["Ba", 0.2705, 0.8582, 0.3014], ["O", 0.8365, 0.7291, 0.8778], ["Ta", 0.2745, 0.374, 0.4317], ["O", 0.8936, 0.1859, 0.8083], ["Ba", 0.2994, 0.7074, 0.4199], ["Ta", 0.0376, 0.6577, 0.4975], ["O", 0.8007, 0.0377, 0.4162], ["Ba", 0.856, 0.1557, 0.6913], ["O", 0.5284, 0.2387, 0.2506], ["O", 0.0366, 0.9556, 0.4266], ["Ba", 0.7203, 0.9679, 0.5791], ["Ba", 0.5811, 0.8882, 0.3471], ["O", 0.8894, 0.653, 0.4759], ["Ba", 0.6151, 0.5803, 0.8231], ["O", 0.4535, 0.8773, 0.2552], ["O", 0.5486, 0.7689, 0.427], ["Ba", 0.8924, 0.1897, 0.8907], ["Ba", 0.4989, 0.648, 0.5015], ["O", 0.4047, 0.932, 0.3804], ["Ba", 0.5328, 0.99, 0.6956], ["O", 0.0153, 0.3399, 0.6357], ["Ba", 0.1668, 0.463, 0.332], ["Ta", 0.2887, 0.173, 0.8373], ["Ba", 0.9979, 0.6971, 0.8276], ["O", 0.6145, 0.568, 0.7375], ["O", 0.4408, 0.287, 0.6704], ["O", 0.5034, 0.8467, 0.5407], ["O", 0.8047, 0.4167, 0.3938], ["O", 0.7926, 0.74, 0.3546], ["O", 0.4628, 0.4569, 0.4493], ["O", 0.8568, 0.8985, 0.5327], ["O", 0.6631, 0.1837, 0.7428], ["O", 0.7794, 0.9976, 0.2856], ["O", 0.0688, 0.3329, 0.7267], ["O", 0.525, 0.2948, 0.3621], ["Ba", 0.6169, 0.0092, 0.4662], ["Ba", 0.0174, 0.2428, 0.2353], ["Ba", 0.9923, 0.1168, 0.4801], ["Ta", 0.4739, 0.1172, 0.3711], ["Ba", 0.4079, 0.9949, 0.8888], ["Ba", 0.99, 0.0546, 0.7829], ["Ba", 0.5634, 0.5064, 0.6367], ["O", 0.2711, 0.4989, 0.4707], ["O", 0.6092, 0.1263, 0.3354], ["O", 0.8372, 0.6551, 0.6426], ["Ba", 0.9478, 0.6518, 0.3801], ["O", 0.1345, 0.2106, 0.5577], ["Ba", 0.6574, 0.021, 0.8065], ["O", 0.8346, 0.9616, 0.8617], ["Ba", 0.9297, 0.3598, 0.4489], ["Ba", 0.5195, 0.289, 0.7538], ["O", 0.9116, 0.419, 0.8811], ["Ba", 0.2137, 0.2453, 0.6804], ["Ba", 0.5065, 0.6926, 0.7262], ["O", 0.4144, 0.6286, 0.8102], ["O", 0.2101, 0.7926, 0.4857], ["O", 0.6261, 0.7587, 0.6395], ["Ba", 0.0105, 0.5503, 0.2464], ["Ba", 0.8062, 0.6708, 0.5592], ["O", 0.1726, 0.5946, 0.6291], ["Ba", 0.8749, 0.1704, 0.346], ["O", 0.9972, 0.0448, 0.6701], ["O", 0.992, 0.5015, 0.5254], ["O", 0.6199, 0.3916, 0.5673], ["O", 0.3993, 0.1074, 0.8161], ["Ba", 0.8081, 0.8268, 0.4381], ["O", 0.8861, 0.3206, 0.2741], ["O", 0.3911, 0.6619, 0.3318], ["O", 0.2486, 0.1844, 0.7678], ["Ba", 0.4084, 0.6545, 0.2462], ["Ba", 0.2333, 0.9398, 0.7573], ["O", 0.7066, 0.928, 0.7356], ["O", 0.4451, 0.8066, 0.867], ["Ba", 0.3712, 0.3057, 0.5359], ["Ba", 0.8003, 0.7855, 0.2738], ["H", 0.5224, 0.2589, 0.219], ["H", 0.6064, 0.5306, 0.2617], ["H", 0.0817, 0.9145, 0.2437], ["H", 0.7383, 0.5138, 0.2215], ["H", 0.4915, 0.7628, 0.8696], ["H", 0.8059, 0.8732, 0.8672], ["H", 0.9928, 0.4796, 0.8932], ["H", 0.8075, 0.7065, 0.909]]}, "definitions": "The barrier for holes is the channel's valence edge less the insulator's, and that for electrons is the insulator's conduction edge less the channel's. By our own rule, the glass's valence edge passes over one filled level for every 20 anions, which in oxides usually puts it 0.2 to 0.7 eV under the highest, and with nitrogen can put it further. Its conduction edge passes over up to as many empty levels that are spread over fewer than ten atoms.", "notes_on_the_results": {"why_null": "Most of this design's stacks have no gap, so charge can cross their interfaces and pin the line-up. The mean barriers are left null, as are those of each stack with no gap."}, "run_times": ["r²SCAN and HSE06 on the channel in our DFT code, 2 runs (3 to 12 atoms): 17 to 235 s each on 16 vCPUs (AMD EPYC, Intel Xeon).", "melt, quench and vibrations of the glass with PET-MAD, 6 runs (90 atoms): 777 to 863 s each on 4 vCPUs (Intel Xeon).", "r²SCAN relaxation of the glass in our DFT code, 6 runs (90 atoms): 375 to 624 s each on 16 vCPUs (AMD EPYC).", "levels of the glass in our DFT code, once with HSE06 and twice with dielectric-dependent PBE0, 6 runs (90 atoms): 369 to 792 s each on 16 vCPUs (AMD EPYC, Intel Xeon).", "melt and quench of the film with PET-MAD, 16 runs (135 atoms): 1,082 to 2,100 s each on 4 vCPUs (AMD EPYC, Intel Xeon).", "relaxation of the sheet on the film with PET-MAD and D3, 16 runs (171 atoms): 198 to 643 s each on 4 vCPUs (AMD EPYC, Intel Xeon).", "r²SCAN+rVV10 relaxation of the stack in our DFT code, 16 runs (171 atoms): 162 to 581 s each on 16 vCPUs (AMD EPYC, Intel Xeon)."]}